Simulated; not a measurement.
{"material": "Al0.67Sc0.33N with Y on 8.33% of the cation sites, as a (0001) film at +2% biaxial strain", "series": ["Wurtzites with 4 Y on cation sites, in a cell of 48 formula units, as a film at +2% strain: the host changes", "Al0.67Sc0.33N with 4 X on cation sites, in a cell of 48 formula units, as a film at +2% strain: the element X changes", "Al0.67Sc0.33N with 4 Y on cation sites, in a cell of 48 formula units, as a film: the strain changes", "Al0.67Sc0.33N with n Y on cation sites, in a cell of 48 formula units, as a film at +2% strain: the number n changes"], "method": "Plane-wave PAW DFT in our DFT code, with static nuclei, in a neutral periodic cell of 48 formula units, Al28Sc16Y4N48. Structures were searched with the learned potential PET-MAD, which also proposed the steps, and relaxed on r²SCAN+rVV10's forces at the k-point (¼, ¼, ¼). Values in r²SCAN, PBEsol and LDA are each relaxed again in that functional, on its own lattice, and HSE06's are single points on the r²SCAN+rVV10 structures. Energies, gaps and charges are taken on four k-points that include Γ, after a search for lower electronic states, which also tries spin in the main method, and in the others if the gap is narrow. A gap is between the last filled and the first empty level there, a defect's included. The smooth cutoff is centred at 570 eV, or 510 eV in HSE06. The film is a bulk cell with no surfaces, whose plane is held at this strain from the same composition's stress-free wurtzite phase (positive is tensile). Its height is free. The cations are in one fixed quasi-random arrangement. Coordinations are Hoppe's effective ones, with their weighted bond lengths. The layered structure is the wurtzite's own cell, relaxed with each column's mean buckling held at zero, so it needn't be a minimum. Two cells' levels are lined up by the mean electrostatic potential at their N atoms. There is no vibrational, surface or interface energy.", "known_errors": ["The checks against measurements give mean differences, for r²SCAN+rVV10 unless another method is named. Our marks were set beforehand. A value's is in brackets, and changes between compositions or stresses have to be within 50% of their size, with 80% going the right way.", "The lattice constant a, against AlScN and GaScN films: 0.8% off on 13 values (mark 1%); the changes are 31% off; 9 of 9 go the right way. This met our marks.", "The ratio c/a, against AlScN, AlBN, GaScN and ZnMgO films: 0.9% off on 20 values (mark 1.5%); the changes are 33% off; 12 of 12 go the right way. This met our marks.", "The HSE06 gap, against AlScN, AlBN, AlYN and ZnMgO films: 12% off on 13 values (mark 10%); the changes are 39% off; 7 of 8 go the right way. This missed our marks.", "The dopant's share past which rock salt is lower than wurtzite, against where it first appears in films: 33% off on 4 values (mark 25%). This missed our marks. It's 49% against 35 to 40% in AlScN, 37% against 58% in ZnMgO, and 19% against 30% in AlCrN.", "Other dopants weren't checked, nor the effects of vacancies or strain.", "VASP's r²SCAN+rVV10 differs by 1% on 7 energies (of 339 meV per formula unit on average).", "In undoped crystals, on 33 energies (of 350 meV per formula unit on average), the differences from the RPA are 3% for r²SCAN+rVV10, 5% for r²SCAN, 9% for PBEsol, 6% for LDA and 4% for HSE06.", "A doped cell's stress-free phases are searched twice, the second time harder. So a lower form may remain.", "Another quasi-random arrangement of the dopants changed 36 energies between phases by 5% on average, and 27 meV per formula unit at most."], "energy_over_the_wurtzite_phase_meV_per_formula_unit": {"layered hexagonal (held flat)": {"r²SCAN+rVV10": 117.7, "r²SCAN": 128.3, "PBEsol": 81.9, "LDA": 75.4, "HSE06": 115.9, "methods_agree_on_the_sign": "yes"}}, "lowest_of_these": {"r²SCAN+rVV10": "wurtzite", "r²SCAN": "wurtzite", "PBEsol": "wurtzite", "LDA": "wurtzite", "HSE06": "wurtzite"}, "changes": {"from": "Al0.67Sc0.33N with Y on 8.33% of the cation sites, as a (0001) film at 0% biaxial strain", "the layered hexagonal (held flat) phase's energy over the wurtzite phase's, in meV per formula unit": {"r²SCAN+rVV10": -105.3, "r²SCAN": -105.7, "PBEsol": -97.3, "LDA": -98.0, "HSE06": -104.1, "methods_agree_on_the_sign": "yes"}, "the wurtzite phase's gap, in eV": {"r²SCAN+rVV10": -0.39, "r²SCAN": -0.34, "PBEsol": -0.55, "LDA": -0.64, "HSE06": -0.41, "methods_agree_on_the_sign": "yes"}, "the wurtzite phase's last filled and first empty levels, in eV": {"HSE06": [0.31, -0.1]}}, "phases": {"wurtzite": {"search": "PET-MAD relaxed 17 starts, of which 17 kept this phase, and r²SCAN+rVV10 refined 1.", "r²SCAN+rVV10": {"a_A": 3.393, "c_A": 4.874, "c_over_a": 1.437, "mean_u": 0.4142, "least_and_most_buckling_of_a_column_A": [0.15, 0.56], "volume_per_cation_site_A3": 24.3, "by_element": {"Al": {"coordination": 3.9, "bond_A": 1.928, "bader_charge_e": 2.49}, "Sc": {"coordination": 4.1, "bond_A": 2.108, "bader_charge_e": 1.89}, "Y": {"coordination": 4.3, "bond_A": 2.239, "bader_charge_e": 1.97}, "N": {"coordination": 3.7, "bond_A": 1.987, "bader_charge_e": -2.24}}, "mean_stress_in_the_plane_GPa": 4.4}, "r²SCAN": {"a_A": 3.395, "c_A": 4.9}, "PBEsol": {"a_A": 3.4, "c_A": 4.821}, "LDA": {"a_A": 3.376, "c_A": 4.757}, "gap_eV": {"r²SCAN+rVV10": 3.1, "r²SCAN": 3.18, "PBEsol": 2.51, "LDA": 2.4, "HSE06": 3.92}}, "layered hexagonal (held flat)": {"r²SCAN+rVV10": {"a_A": 3.393, "c_A": 4.482, "c_over_a": 1.321, "mean_u": 0.5, "least_and_most_buckling_of_a_column_A": [0.0, 0.0], "volume_per_cation_site_A3": 22.34, "by_element": {"Al": {"coordination": 3.9, "bond_A": 1.926, "bader_charge_e": 2.51}, "Sc": {"coordination": 4.5, "bond_A": 2.088, "bader_charge_e": 1.86}, "Y": {"coordination": 4.7, "bond_A": 2.202, "bader_charge_e": 1.93}, "N": {"coordination": 4.0, "bond_A": 1.988, "bader_charge_e": -2.24}}, "mean_stress_in_the_plane_GPa": -11.6}, "r²SCAN": {"a_A": 3.395, "c_A": 4.497}, "PBEsol": {"a_A": 3.4, "c_A": 4.455}, "LDA": {"a_A": 3.376, "c_A": 4.408}, "gap_eV": {"r²SCAN+rVV10": 1.47, "r²SCAN": 1.5, "PBEsol": 1.06, "LDA": 1.0, "HSE06": 2.21}, "last_filled_and_first_empty_levels'_shifts_from_the_wurtzite_phase_eV": {"HSE06": [0.98, -0.72]}}}, "r²SCAN+rVV10_structure_of_the_wurtzite_phase": {"cell_A": [[10.179, 0.0, 0.0], [0.0, 11.754, 0.0], [0.0, 0.0, 9.749]], "fractional_positions": {"Al": "0.9987 0.0079 0.0058; 0.1652 0.2386 0.0109; 0.9974 0.1550 0.2542; 0.9938 0.0023 0.5043; 0.1531 0.2432 0.5004; 0.9961 0.1521 0.7553; 0.1591 0.9272 0.2557; 0.9948 0.5020 0.5104; 0.9949 0.6746 0.7564; 0.1594 0.9229 0.7541; 0.3360 0.1682 0.2659; 0.5088 0.4069 0.2691; 0.5122 0.2442 0.5040; 0.3378 0.4941 0.0217; 0.4990 0.7590 0.0031; 0.5095 0.9241 0.2588; 0.5121 0.7579 0.5059; 0.5006 0.9155 0.7495; 0.8376 0.2369 0.0087; 0.6665 0.1600 0.2575; 0.6709 0.9978 0.5082; 0.8338 0.2319 0.5018; 0.6736 0.1560 0.7509; 0.8290 0.9269 0.2590; 0.6719 0.5078 0.5054; 0.8308 0.7548 0.5158; 0.6666 0.6822 0.7510; 0.8376 0.9253 0.7483", "Sc": "0.1648 0.4016 0.2420; 0.0009 0.4921 0.9953; 0.1684 0.7588 0.9836; 0.1610 0.7571 0.5059; 0.3281 0.0019 0.0053; 0.4968 0.2494 0.9931; 0.3349 0.9958 0.4822; 0.3309 0.1575 0.7306; 0.5011 0.4168 0.7252; 0.3407 0.6792 0.2376; 0.3362 0.5027 0.4745; 0.3443 0.6722 0.7450; 0.6667 0.0012 0.9913; 0.8282 0.4028 0.2525; 0.8298 0.7686 0.9835; 0.6637 0.6766 0.2505", "Y": "0.1735 0.4099 0.7457; 0.9935 0.6748 0.2412; 0.8312 0.4017 0.7338; 0.6586 0.5042 0.9889", "N": "0.9953 0.9993 0.2016; 0.1657 0.2240 0.2072; 0.9952 0.1605 0.4464; 0.1489 0.4087 0.4673; 0.9998 0.9966 0.6971; 0.1465 0.2279 0.6914; 0.0019 0.1663 0.9532; 0.1808 0.4046 0.9891; 0.9952 0.4896 0.2063; 0.1744 0.7739 0.2029; 0.9846 0.6641 0.4730; 0.1476 0.9263 0.4484; 0.0004 0.5188 0.7122; 0.1564 0.7594 0.7266; 0.9958 0.6679 0.9595; 0.1519 0.9327 0.9480; 0.3375 0.0051 0.2312; 0.5020 0.2466 0.2168; 0.3347 0.1804 0.4643; 0.5202 0.4082 0.4681; 0.3314 0.9815 0.7011; 0.5187 0.2370 0.6998; 0.3208 0.1691 0.9468; 0.4758 0.4160 0.9410; 0.3492 0.4906 0.2262; 0.5030 0.7735 0.1964; 0.3470 0.6851 0.4603; 0.5205 0.9139 0.4520; 0.3401 0.5094 0.6825; 0.5156 0.7622 0.6977; 0.3462 0.6573 0.9748; 0.4917 0.9106 0.9432; 0.6660 0.0043 0.2080; 0.8327 0.2265 0.2049; 0.6686 0.1591 0.4525; 0.8323 0.4109 0.4787; 0.6657 0.9959 0.7068; 0.8359 0.2138 0.6921; 0.6778 0.1714 0.9450; 0.8369 0.3934 0.9679; 0.6561 0.4960 0.2204; 0.8194 0.7769 0.1970; 0.6721 0.6717 0.4656; 0.8330 0.9188 0.4582; 0.6636 0.5234 0.7084; 0.8337 0.7604 0.7150; 0.6538 0.6890 0.9473; 0.8469 0.9382 0.9398"}}, "run_times": ["one phase's search with PET-MAD, and its r²SCAN+rVV10 relaxations in our DFT code, 2 runs (96 atoms): 153 to 218 s each on 8 vCPUs (AMD EPYC).", "one phase's r²SCAN+rVV10 relaxations in our DFT code as a clamped film, with starts and steps from PET-MAD (96 atoms): 182 s on 8 vCPUs (Intel Xeon).", "one route's r²SCAN+rVV10 relaxations and elastic bands in our DFT code, with starts and steps from PET-MAD (96 atoms): 523 s on 8 vCPUs (Intel Xeon).", "r²SCAN+rVV10 single points in our DFT code, with a search for lower electronic states and Bader charges (96 atoms): 2,275 s on 8 vCPUs (Intel Xeon).", "the phases, bands and saddle relaxed again in r²SCAN, in our DFT code, with steps from PET-MAD (96 atoms): 643 s on 8 vCPUs (AMD EPYC).", "r²SCAN single points in our DFT code, with a search for lower electronic states (96 atoms): 175 s on 8 vCPUs (AMD EPYC).", "the phases, bands and saddle relaxed again in PBEsol, in our DFT code, with steps from PET-MAD (96 atoms): 492 s on 8 vCPUs (AMD EPYC).", "PBEsol single points in our DFT code, with a search for lower electronic states (96 atoms): 110 s on 8 vCPUs (Intel Xeon).", "the phases, bands and saddle relaxed again in LDA, in our DFT code, with steps from PET-MAD (96 atoms): 407 s on 8 vCPUs (Intel Xeon).", "LDA single points in our DFT code, with a search for lower electronic states (96 atoms): 48 s on 8 vCPUs (AMD EPYC).", "HSE06 single points in our DFT code, with a search for lower electronic states (96 atoms): 28 s on one H100."]}